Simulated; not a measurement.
{"formula": "C14H16B2FeO4", "space_group": "C2/m", "property": "effective masses", "method": {"name": "r²SCAN+rVV10 without spin–orbit coupling or phonons, as the bare bands' conductivity masses, averaged over each edge's carriers at 300 K", "program": "The DFT code and BoltzTraP2 26.3.1"}, "notes": ["A carrier's mass is the harmonic mean over directions.", "The distance to the next band is the least at one k-point, among the states within 0.1 eV of the edge.", "A density-of-states mass gives the effective density of states at 300 K, and can lie under the conductivity mass where a band isn't parabolic.", "Values are capped at 50 mₑ. A heavier mass is only rough, and the interpolation's noise can make it far too light.", "Coordinates of k are in the reciprocal axes of the conventional cell.", "The remaining notes are on the crystal's structure and ground state.", "In a crystal of molecules, the gap in r²SCAN+rVV10 was typically 35 to 45% narrower than by G₀W₀ in our tests."], "caution": "Some of these results are doubtful; see the notes after them.", "structure": {"cell": {"a": 6.921, "b": 9.763, "c": 9.762, "beta": 104.93}, "sites": [["Fe", "2a", 0, 0, 0], ["H", "8j", 0.0448, 0.3774, 0.361], ["H", "8j", 0.1212, 0.2232, 0.1829], ["H", "8j", 0.1427, 0.3611, 0.9795], ["H", "8j", 0.2344, 0.3777, 0.5233], ["B", "4i", 0.0875, 0, 0.6999], ["C", "4i", 0.0727, 0, 0.2163], ["C", "8j", 0.1536, 0.1181, 0.1629], ["C", "8j", 0.1892, 0.4209, 0.4167], ["C", "8j", 0.2182, 0.4267, 0.9209], ["O", "8j", 0.1644, 0.1175, 0.6581]], "relaxed_in": "r²SCAN+rVV10", "starting_structure": "a measured one from the Crystallography Open Database"}, "values": {"electron_mass_mₑ": 3.4, "electron_masses_by_direction_mₑ": {"at 2° from the normal to the ab plane": 1.4, "at 2° from a": 8.0, "along b": "over 50"}, "electron_density_of_states_mass_mₑ": 7.0, "effective_density_of_conduction_states_at_300_K_per_cm3": 4.7e+20, "conduction_bottom_at": "near k = (0.53, 0, −0.02)", "distance_to_the_next_conduction_band_eV": 0.34, "hole_mass_mₑ": "over 50", "hole_masses_by_direction_mₑ": {"along b": 49, "at 3° from a": "over 50", "at 3° from the normal to the ab plane": "over 50"}, "hole_density_of_states_mass_mₑ": 24, "effective_density_of_valence_states_at_300_K_per_cm3": 2.9e+21, "valence_top_at": "Γ", "distance_to_the_next_valence_band_eV": 0.01}, "ground_state": {"method": "r²SCAN+rVV10", "program": "dft", "energy_above_hull_meV_per_atom": 244, "magnetic_order": "none"}, "notes_on_the_results": {"notes": ["Electrons, whose edge lies at a point near k = (0.53, 0, −0.02): 1.35 mₑ at 2° from the normal to the ab plane, 8.03 at 2° from a and 110 along b, with a harmonic mean of 3.44. Their density-of-states mass, with all bands and valleys, is 7.04 mₑ. At the edge's own wavevector, the next band lies 0.47 eV higher. Among the states within 0.1 eV of the edge, that vertical distance falls to about 0.34 eV.", "Holes, whose edge lies at Γ: 49.3 mₑ along b, 92 at 3° from a and 520 at 3° from the normal to the ab plane, with a harmonic mean of 91. Their density-of-states mass, with all bands and valleys, is 24.0 mₑ. At the edge's own wavevector, the next band lies 0.06 eV lower. Among the states within 0.1 eV of the edge, that vertical distance falls to about 0.01 eV.", "HSE06 puts the valence top at zone-boundary point k = (0.5, 0.5, −0.5), so the holes' masses may differ from these.", "With spin–orbit coupling the valence top is at the zone-boundary point k = (0, 0, 0.5), so the holes' masses may differ from these.", "The remaining notes are on the crystal's structure and ground state.", "Its volume ends 6% smaller than in the measured structure from which it began. The calculation leaves out thermal and zero-point expansion."], "on_the_method": {"known_error": "We have no test on crystals of molecules or on bands as narrow as its electrons' and holes', whose masses depend strongly on the functional, and whose real carriers often hop as small polarons."}}, "run_times": {"this_property": ["r²SCAN+rVV10 single point with band energies, 6 runs (37 atoms, 30 k-points): from 6 s (bands at 1 k-point) to 28 s (bands at 298 k-points) on 16 vCPUs, summing to 1.9 min.", "BoltzTraP2, band interpolation and Boltzmann transport (37 atoms, 5 bands, 573 irreducible k-points): 6 s on 4 vCPUs (AMD EPYC).", "Together these used 31 vCPU-minutes."]}}